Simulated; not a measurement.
{"formula": "NbVO5", "space_group": "P4/nmm", "property": "phonon spectrum", "method": {"name": "harmonic phonons by finite displacements in r²SCAN", "program": "Our DFT code for the forces and phonopy 4.13 for the interpolation, with our own scripts for the force constants and sums", "known_error": "In our tests of r²SCAN, 11 of 136 crystals with a measured structure had an imaginary mode, and in 7 crystals whose lowest mode was at 20i to 73i cm⁻¹, VASP's lay within 9 cm⁻¹ of it."}, "notes": ["The force constants are from frozen waves at 7 distinct wavevectors, on a superlattice that is at least 15 Å across.", "The LO–TO splitting is from Born charges and ε∞ found by perturbation theory in our DFT code with r²SCAN.", "The optical frequencies at Γ are without the shift of the longitudinal modes.", "The zone's boundary is listed only where a wave doubles the cell.", "The dispersion's lines are in the reciprocal axes of the conventional cell, and run from Γ up to the wave that doubles the primitive cell. A point with * is interpolated, which is least sure for the lowest branches, and can make a real mode imaginary. At ζ = 0 the longitudinal modes have their shift for that direction.", "A negative frequency is an imaginary one.", "The remaining notes are on the crystal's structure and ground state.", "In our tests on thirteen oxides of pentavalent V, the gap in r²SCAN was from 13% narrower than the measured one to 30% wider, and more often wider."], "caution": "Some of these results are doubtful; see the notes after them.", "values": {"has_imaginary_modes": true, "most_imaginary_frequency_cm-1": -45, "most_imaginary_at": "Γ", "highest_frequency_cm-1": 1037, "optical_frequencies_at_gamma_cm-1": [-45, 87, 87, 130, 158, 175, 175, 180, 180, 226, 249, 251, 251, 251, 251, 278, 295, 295, 314, 314, 350, 350, 370, 370, 380, 381, 386, 403, 454, 698, 739, 739, 746, 748, 749, 749, 958, 988, 993], "highest_longitudinal_frequency_at_gamma_cm-1": 1033, "frequencies_at_zone_boundary_cm-1": {"Z": [50, 50, 72, 72, 93, 117, 117, 128, 128, 154, 164, 239, 239, 242, 245, 246, 246, 262, 271, 320, 332, 332, 345, 356, 356, 362, 362, 371, 379, 379, 410, 470, 712, 726, 726, 731, 731, 859, 930, 946, 1003, 1025], "R": [62, 62, 104, 104, 120, 120, 132, 132, 184, 184, 206, 206, 218, 218, 248, 248, 270, 270, 316, 316, 326, 326, 349, 349, 357, 357, 367, 367, 382, 382, 448, 448, 721, 721, 728, 728, 824, 824, 942, 942, 1013, 1013], "A": [63, 63, 90, 90, 155, 155, 168, 168, 180, 180, 205, 205, 233, 233, 247, 247, 290, 290, 299, 299, 326, 326, 332, 332, 355, 355, 390, 390, 406, 406, 426, 426, 714, 714, 745, 745, 828, 828, 942, 942, 1018, 1018], "X": [69, 69, 77, 77, 104, 104, 153, 153, 168, 168, 206, 206, 215, 215, 251, 251, 286, 286, 290, 290, 330, 330, 350, 350, 357, 357, 362, 362, 407, 407, 436, 436, 716, 716, 744, 744, 750, 750, 969, 969, 1018, 1018], "M": [101, 101, 112, 112, 122, 122, 122, 122, 167, 167, 185, 185, 257, 257, 260, 260, 278, 278, 286, 286, 336, 336, 341, 341, 360, 360, 390, 390, 400, 400, 441, 441, 719, 719, 731, 731, 750, 750, 966, 966, 1037, 1037]}, "dispersion_cm-1": {"(ζ, 0, 0)": {"ζ = 0": [-45, 0, 0, 0, 87, 87, 130, 158, 175, 175, 180, 204, 226, 249, 251, 251, 251, 277, 279, 295, 314, 314, 327, 350, 350, 370, 380, 381, 386, 403, 454, 465, 698, 739, 746, 748, 749, 749, 958, 988, 993, 1018], "ζ = 1/4*": [35, 39, 41, 70, 83, 134, 137, 153, 155, 169, 186, 208, 222, 234, 251, 251, 269, 279, 283, 294, 317, 329, 333, 343, 354, 368, 372, 378, 397, 400, 445, 455, 702, 737, 740, 747, 747, 750, 961, 982, 999, 1024], "ζ = 1/2": [69, 69, 77, 77, 104, 104, 153, 153, 168, 168, 206, 206, 215, 215, 251, 251, 286, 286, 290, 290, 330, 330, 350, 350, 357, 357, 362, 362, 407, 407, 436, 436, 716, 716, 744, 744, 750, 750, 969, 969, 1018, 1018]}, "(ζ, ζ, 0)": {"ζ = 0": [-45, 0, 0, 0, 87, 87, 130, 158, 175, 175, 180, 204, 226, 249, 251, 251, 251, 277, 279, 295, 314, 314, 327, 350, 350, 370, 380, 381, 386, 403, 454, 465, 698, 739, 746, 748, 749, 749, 958, 988, 993, 1018], "ζ = 1/4*": [56, 56, 62, 101, 117, 136, 139, 150, 153, 157, 164, 196, 226, 250, 255, 256, 272, 283, 286, 288, 327, 336, 342, 343, 350, 358, 369, 386, 398, 411, 437, 458, 704, 735, 737, 739, 749, 750, 962, 976, 1011, 1031], "ζ = 1/2": [101, 101, 112, 112, 122, 122, 122, 122, 167, 167, 185, 185, 257, 257, 260, 260, 278, 278, 286, 286, 336, 336, 341, 341, 360, 360, 390, 390, 400, 400, 441, 441, 719, 719, 731, 731, 750, 750, 966, 966, 1037, 1037]}, "(0, 0, ζ)": {"ζ = 0": [-45, 0, 0, 0, 87, 87, 130, 158, 175, 175, 180, 180, 239, 249, 251, 251, 251, 251, 279, 295, 295, 314, 314, 350, 350, 370, 370, 380, 381, 386, 403, 467, 698, 739, 739, 748, 749, 749, 878, 958, 993, 1033], "ζ = 1/4*": [53, 53, 56, 103, 103, 108, 131, 131, 150, 163, 163, 200, 232, 232, 237, 247, 247, 260, 271, 327, 327, 338, 338, 341, 358, 358, 368, 372, 372, 379, 411, 468, 703, 732, 732, 746, 746, 818, 912, 947, 994, 1034], "ζ = 1/2": [50, 50, 72, 72, 93, 117, 117, 128, 128, 154, 164, 239, 239, 242, 245, 246, 246, 262, 271, 320, 332, 332, 345, 356, 356, 362, 362, 371, 379, 379, 410, 470, 712, 726, 726, 731, 731, 859, 930, 946, 1003, 1025]}}, "density_of_states": {"bin_width_cm-1": 100, "percent_of_modes": [8, 19, 18, 25, 6, 0, 0, 12, 2, 5, 4], "percent_imaginary": 0.1}, "mean_frequency_cm-1": null, "zero_point_energy_meV_per_atom": null, "vibrational_entropy_J_per_K_mol_atoms": null, "isochoric_heat_capacity_J_per_K_mol_atoms": null}, "structure": {"origin_choice": 2, "cell": {"a": 6.763, "c": 4.1}, "sites": [["Nb", "2c", 0.25, 0.25, 0.3038], ["V", "2a", 0.75, 0.25, 0], ["O", "2c", 0.25, 0.25, 0.7348], ["O", "8i", 0.25, 0.5416, 0.2336]], "relaxed_in": "r²SCAN", "starting_structure": "a calculated one from the Materials Project"}, "ground_state": {"method": "r²SCAN", "program": "our DFT code", "energy_above_hull_meV_per_atom": 8, "magnetic_order": "none"}, "notes_on_the_results": {"notes": ["There are imaginary modes at 1 of the 7 wavevectors that were calculated. The lowest calculated mode is 45i cm⁻¹ at Γ. It has 100% of its kinetic energy on O, and moves the atoms mostly perpendicular to c. O moves furthest. So the crystal would distort at 0 K, unless zero-point motion prevents it. Heat can make such a structure stable, which harmonic phonons can't show.", "The sums over the modes don't count as values, since they need every mode to be real. With every imaginary mode taken as a real one of the same size, the sums over the zone give a mean frequency of 394 cm⁻¹, a zero-point energy of 73.3 meV per atom, and at 298 K an entropy of 19.6 and a heat capacity of 18.3 J/(K·mol of atoms). The lowest gap in the spectrum runs from 470 to 698 cm⁻¹.", "The remaining notes are on the crystal's structure and ground state.", "The crystal lies 8 meV per atom above another structure of this formula, one from the Materials Project in space group P2_1/c."]}, "run_times": {"this_property": ["Our DFT code, r²SCAN single point (14 atoms, 128 k-points): 11 s on 4 vCPUs (AMD EPYC).", "Our DFT code, r²SCAN single point, 47 runs: from 9 s (14 atoms, 128 k-points) to 54 s (56 atoms, 32 k-points) on 16 vCPUs (AMD EPYC), summing to 19 min.", "Our DFT code, r²SCAN DFPT permittivity and Born charges with their ground state (14 atoms, 72 k-points, further k-points of its own for the field's response): 32 s on 4 vCPUs (Intel Xeon 6975P-C).", "phonopy, phonon spectrum and thermal properties from given force constants (14 atoms): 3 s on 4 vCPUs (Intel Xeon).", "phonopy, phonon density of states from given force constants (14 atoms): 2 s on 4 vCPUs (Intel Xeon).", "phonopy, phonon dispersion from given force constants (14 atoms): 2 s on 4 vCPUs (Intel Xeon).", "Together these used 5.3 vCPU-hours."]}}